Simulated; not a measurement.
{"formula": "MnAu8In2", "space_group": "C2/m", "property": "Bader charges", "method": {"name": "r²SCAN, with Bader's analysis of the density", "program": "our DFT code", "known_error": "In our tests on over 100 crystals, our DFT code's and VASP's mean charges of an element differed by 0.01 e in the median, and by about 0.3 e at most, in perchlorates, where our DFT code's match a calculation with all the electrons."}, "notes": ["Sites are numbered by element in the order of the structure's list, and are given only where an element's atoms differ by 0.05 e or more.", "A Bader charge is not an oxidation state: in a salt it's usually smaller, and in an alloy it also counts how the atoms share the space.", "Our own script averages the atoms' charges, and gives any maximum of the density on a bond between two like atoms of a non-metal or metalloid to those atoms.", "Electrons between the atoms, as in an electride, count as an atom's unless the density has a maximum there.", "The values leave out spin–orbit coupling.", "The remaining notes are on the crystal's structure and ground state.", "r²SCAN can give a metal moments that are too large, or that the real one lacks, and can choose the wrong order."], "values": {"mean_charges_e": {"Mn": 1.01, "Au": -0.34, "In": 0.87}, "charges_of_unlike_sites_e": {"Au1": -0.3, "Au2": -0.41, "Au3": -0.26, "Au4": -0.4}, "mean_basin_volumes_Å3": {"Mn": 11.3, "Au": 19.6, "In": 15.5}}, "structure": {"cell": {"a": 15.382, "b": 4.225, "c": 6.245, "beta": 101.15}, "sites": [["Mn", "2a", 0, 0, 0], ["Au", "4i", 0.0863, 0, 0.4399], ["Au", "4i", 0.1679, 0, 0.8935], ["Au", "4i", 0.271, 0, 0.3546], ["Au", "4i", 0.4626, 0, 0.2577], ["In", "4i", 0.3541, 0, 0.8136]], "relaxed_in": "r²SCAN", "starting_structure": "a calculated one from the Alexandria database"}, "ground_state": {"method": "r²SCAN", "program": "our DFT code", "energy_above_hull_meV_per_atom": 49, "magnetic_order": "antiferromagnetic"}, "run_times": {"this_property": ["Our DFT code, r²SCAN single point with Bader charges (22 atoms, 224 k-points, spin-polarised): 2.9 min on 16 vCPUs (Intel Xeon)."]}}